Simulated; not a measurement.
{"formula": "MnRu3Ga2", "space_group": "Cmmm", "property": "magnetic ground state among collinear orders", "method": {"name": "r²SCAN", "program": "dft", "known_error": "On metals of V to Ni other than oxides and halides in our tests, it told rightly whether a magnet has a net moment or is an antiferromagnet in 82 of 96, made strong magnets' net moments 14% too large on average, and gave moments to 13 of 22 that have no magnetic order. Its competing phases and elements may have used any of our builds. Put on one zero, their energies agreed within 0.13 meV per atom in nine of ten, but about one magnetic run in fifty ended in another state."}, "notes": ["The moments are spins alone, and a site's is that within a sphere whose radius is about 0.4 of its atom's shortest bond.", "A label such as Ru1 counts that element's sites, in the structure's order.", "The polarisation is averaged over about 0.1 eV.", "Moments that are too large can reverse the polarisation's sign, as they do in iron.", "In our tests r²SCAN made most magnetic metals' net moments too large, a few by over half. A weak moment can be several times too large, and even a large one may not be real."], "caution": "Some of these results are doubtful; see the notes after them.", "values": {"magnetic_order": "ferromagnetic", "kind_of_order_is_decided_in_this_method": false, "net_moment_μB_per_formula_unit": 2.52, "magnetisation_T": 0.37, "site_moments_μB": {"Mn": 3.31, "Ru1": -0.18, "Ru2": -0.3}, "spin_polarisation_at_fermi_level_percent": 33, "list_of_orders": [{"order": "parallel spins", "energy_meV_per_magnetic_atom": 0}, {"order": "spins opposed in none of the Mn–Mn pairs at 3.02 Å, none at 4.22 Å and all at 6.66 Å", "energy_meV_per_magnetic_atom": 1.7}, {"order": "spins opposed in all of the Mn–Mn pairs at 3.02 Å, all at 4.22 Å and half at 6.66 Å", "energy_meV_per_magnetic_atom": 26}, {"order": "spins opposed in none of the Mn–Mn pairs at 3.02 Å, half at 4.22 Å and 3/4 at 6.66 Å", "energy_meV_per_magnetic_atom": 30}]}, "structure": {"cell": {"a": 4.224, "b": 12.635, "c": 3.017}, "sites": [["Mn", "2a", 0, 0, 0], ["Ru", "2c", 0.5, 0, 0.5], ["Ru", "4j", 0, 0.1671, 0.5], ["Ga", "4i", 0, 0.3376, 0]], "relaxed_in": "r²SCAN", "starting_structure": "a calculated one from the Alexandria database"}, "ground_state": {"method": "r²SCAN", "program": "dft", "energy_above_hull_meV_per_atom": 20}, "notes_on_the_results": {"notes": ["By their coarse meshes of k-points, the list's energies can be several meV off.", "The magnetic order is undecided, since the lowest states are too close to rank with confidence. One of them has opposed spins and no net moment, and the values are for another. The opposed moments on Ru are too small to count in the order's name, and over 0.5 μB they would make it ferrimagnetic.", "No state is clearly lower than this one, of those found from nine collinear starts. The list's distances and energies, per Mn, are from rougher runs with fewer k-points, on the structure relaxed from parallel spins. With the two compared states relaxed and with the full k-points, the best other state lies 0.2 meV per Mn lower. That is so slight that parallel spins are shown by convention. The list leaves out further states, from +50 up."]}}